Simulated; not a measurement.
{"title": "HF breaking the last Si–Si back bond of (*Si)SiF₃, on Si(100)-(2×1), with one H on each dimer atom (after 2 HF)", "sort": "cleavage of the last back bond", "process": "chemical etching, by neutral molecules or atoms in a vacuum, with no ions, light or solvent", "equation": "(*Si)SiF₃ + HF(g) → *SiH + SiF₄(g)", "notation": "A star marks an atom that is bound to the rest of the solid, a dot a dangling bond, and (g) one molecule or atom in the gas.", "surface": "Si(100)-(2×1), with one H on each dimer atom. On the reacting Si atom, F took the place of H. The surface had already been through (*Si)₂(*SiH)SiF + HF(g) → (*Si)₂SiF₂ + *SiH₂. Then came (*Si)₂SiF₂ + HF(g) → (*Si)SiF₃ + *SiH. Each earlier step gave the lowest such product that a search found, whatever its barrier.", "molecules": ["HF, hydrogen fluoride"], "series": [{"series": "A molecule breaks one of a surface atom's bonds (the proton's relay: none; the surface: Si(100)-(2×1), with one H on each dimer atom; the site: 1; the bond: to *Si (a back bond); the atom's end groups: F₃; the atom's bonds to the solid: 1; the earlier steps: 2 × HF)", "what_changes": "the etchant", "here": "HF"}, {"series": "A molecule breaks one of a surface atom's bonds (the etchant: HF; the surface: Si(100)-(2×1), with one H on each dimer atom; the site: 1; the bond: to *Si (a back bond); the atom's end groups: F₃; the atom's bonds to the solid: 1; the earlier steps: 2 × HF)", "what_changes": "the proton's relay", "here": "none"}, {"series": "A molecule breaks one of a surface atom's bonds (the etchant: HF; the proton's relay: none; the atom's end groups: F₃; the atom's bonds to the solid: 1; the earlier steps: 2 × HF; the kind of bond: one to the solid)", "what_changes": "the surface and its site", "here": "Si(100)-(2×1), with one H on each dimer atom; site 1; (*Si)SiF₃; bond to *Si (a back bond)"}, {"series": "A molecule breaks one of a surface atom's bonds (the etchant: HF; the proton's relay: none; the surface: Si(100)-(2×1), with one H on each dimer atom; the site: 1; the atom's end groups at first: F; the kind of bond: one to the solid; the earlier steps' gas: HF)", "what_changes": "the number of earlier steps on that atom, and where an atom has unlike bonds the one that breaks", "here": "2, (*Si)SiF₃, bond to *Si (a back bond)"}, {"series": "A molecule breaks one of a surface atom's bonds (the etchant: HX; the proton's relay: none; the surface: Si(100)-(2×1), with one H on each dimer atom; the site: 1; the bond: to *Si (a back bond); the atom's end groups: X₃; the atom's bonds to the solid: 1; the earlier steps: 2 × HX)", "what_changes": "the halogen X", "here": "F"}], "method": {"slab": "The slab was cut from the bulk crystal, with 7 atomic layers and an H-capped back. The lowest 2 layers and their H are held. For this record DFT relaxed all but the 32 held atoms of the slab's 84 (Si₅₆H₂₅F₃), in a periodic cell of 10.87 by 10.87 Å at 90° (1.18 nm²) that is 25 Å high.", "dft": "Plane-wave PAW DFT, with a cutoff of 570 eV (around which the plane waves fade out), a 2×2 mesh of k-points shifted from Γ by 0.5 and 0.5 of a step, Gaussian smearing of 0.01 eV and a dipole correction. Each gas is one molecule in a box, at the same cutoff. Structures were converged on r²SCAN+rVV10's own forces, to 0.03 eV/Å unless a doubt says otherwise, by our optimiser, in which a learned potential only chooses the next point. Each energy is then a single point with a search for lower electronic states, magnetic ones included. The values in HSE06-D3(BJ), rev-vdW-DF2, RPBE and ωB97M-V are such single points on r²SCAN+rVV10's structures, and not those methods' own minima or saddles. RPBE has no dispersion term, so can put a state that dispersion binds, as it does a large adsorbed molecule, far too high.", "search": "Paths were searched with the potential PET-MAD (PET-MAD-S 1.6, learned from r²SCAN without spin), with D3(BJ) added. From 1 choice of reacting atoms it relaxed 112 poses with the bonds half made, tried to climb from 16 of them to saddles, and drove the bonds from 10 other starts, and found 26 paths, repeats included. 6 of the lowest paths were then tried in DFT. The record gives one that runs downhill from the gas if there is one, and otherwise the lowest, preferring those without side reactions. Each saddle has a negative curvature in DFT, and was followed down on both sides. A lower path, or another reaction altogether, may exist. Any barrier between the gas and the path's start wasn't searched for in DFT. Beside those counts, a second search from 40 new starts, with another learned potential, offered DFT two further paths. The path that is given came from it. The lowest product was also sought by a second search, from new starts.", "clusters": "A value “on a cluster” is the slab's in ωB97M-V, plus the named method's less ωB97M-V's on H10F4Si5, which is cut from each structure around the reacting atoms, with H on its 8 cut bonds. A gas is its own cluster. Those runs are the DFT code's, all-electron and scalar-relativistic, with the functionals in x2c-TZVPPall with added diffuse functions, and with no counterpoise correction. CCSD(T) is on restricted Hartree–Fock orbitals, with a frozen core and frozen natural orbitals, in x2c-TZVPPall, and MP2 adds the step to x2c-QZVPPall with diffuse functions, without extrapolating. Whatever the cluster leaves out, such as most of a molecule's binding by dispersion, stays the hybrid's. As a test of the cut, the change from r²SCAN+rVV10 to ωB97M-V in the barrier differs by 0.01 eV between cluster and slab, or 1% of that value.", "zero_point_terms": "They are harmonic, from the vibrations of 11 atoms at and around the reacting bonds, with all the others held.", "warnings": "The optimiser's points go through the program's interface for dynamics, which can warn of a trajectory's energy whenever the search jumps to an unrelated structure. A real change of electronic state at a given structure shows against its single point, and is then listed as a doubt."}, "known_errors": ["Where 17 saddles from the same search were set against experiments, mostly for small molecules on silicon and metals, r²SCAN+rVV10's energy from the gas was off by 0.38 eV on average (70% of their mean size), and too low in 16. Against seven measured activation energies of eliminations from silanes, halodisilanes and germanes in the gas, r²SCAN+rVV10 with zero-point terms was off by 0.18 eV on average (8%), and missed our mark on the changes between like reactions (0.28 eV off, or about 100% of their mean size). On those molecules ωB97M-V (7%) and CCSD(T) (5%) met our marks. The highest step of one atom's removal didn't predict the measured activation energies of eight whole etches of Si and SiO₂, and missed our mark. Three of those, all by halogens or their atoms, had a stage for which no path to a stable product was found, and the other five were off by 0.8 eV on average (about 80%).", "In a random 44 steps with a whole barrier, a harder search from another seed moved that by a mean 0.04 eV (3%), and lowered no highest saddle by over 0.05 eV, but in two it found only a barrier 0.3 or 0.5 eV (5 or 48%) higher. Of eight with a partial or stray path, it lowered one by 1.05 eV (75% of those barriers' mean). Of 11 with no barrier, it gave a saddle in one. ", "Energies are electronic ones, extrapolated to no smearing, with no zero-point, thermal or entropy terms and no spin–orbit coupling. They hold for this slab and coverage, and the slab's size wasn't varied for this case.", "A surface that earlier steps prepared may not be in its lowest form. ", "The earlier steps leave the group in a pit, where its neighbours' new atoms can press on it, and its leaving relieves that strain. "], "doubts": ["This is the flat monohydride, whereas a wafer that was last cleaned in HF is rougher and richer in H."], "reacting_bonds": {"mechanism_searched": "The reacting Si atom gains F, and the Si atom from which it parts gains H.", "site_and_mechanism": "directly", "bonds_to_form": ["Si49–F85", "Si48–H86"], "bonds_to_break": ["F85–H86", "Si49–Si48"]}, "outcome": "One saddle was found on the path.", "values": [{"quantity": "barrier", "definition": "The energy of the saddle less that of the adsorbed complex. The path itself starts 0.20 eV above the latter, and no barrier between those two was calculated.", "eV": {"r²SCAN+rVV10": 1.45, "CCSD(T) on a cluster": 1.81, "HSE06-D3(BJ)": 1.63, "rev-vdW-DF2": 1.45, "RPBE": 1.54, "ωB97M-V": 1.7}, "agreement": "The slab's 4 methods with dispersion span 0.25 eV, or 17% of r²SCAN+rVV10's value.", "zero_point_term_to_add_eV": {"r²SCAN+rVV10": -0.12}}, {"quantity": "saddle's energy from the gas", "definition": "The energy of the saddle less that of the reactants apart. It's negative where the saddle lies below the gas's level.", "eV": {"r²SCAN+rVV10": 1.18, "CCSD(T) on a cluster": 1.58, "HSE06-D3(BJ)": 1.43, "rev-vdW-DF2": 1.24, "RPBE": 1.61, "ωB97M-V": 1.43}, "agreement": "The slab's 4 methods with dispersion agree on the sign, and span 0.25 eV, or 21% of r²SCAN+rVV10's value. RPBE, without dispersion, has the same sign as r²SCAN+rVV10.", "zero_point_term_to_add_eV": {"r²SCAN+rVV10": -0.06}}, {"quantity": "reverse barrier", "definition": "The energy of the saddle less that of the path's end.", "eV": {"r²SCAN+rVV10": 2.96, "CCSD(T) on a cluster": 3.39, "HSE06-D3(BJ)": 3.01, "rev-vdW-DF2": 2.85, "RPBE": 3.2, "ωB97M-V": 3.19}, "agreement": "The slab's 4 methods with dispersion span 0.34 eV, or 11% of r²SCAN+rVV10's value.", "zero_point_term_to_add_eV": {"r²SCAN+rVV10": -0.09}}, {"quantity": "largest rise", "definition": "Each method's own largest rise from one state to a later one, between the reactants and the products, among the states that it calculated. In r²SCAN+rVV10 it's from the adsorbed complex to the saddle.", "eV": {"r²SCAN+rVV10": 1.45, "CCSD(T) on a cluster": 1.81, "HSE06-D3(BJ)": 1.63, "rev-vdW-DF2": 1.45, "RPBE": 1.61, "ωB97M-V": 1.7}, "agreement": "The slab's 4 methods with dispersion span 0.25 eV, or 17% of r²SCAN+rVV10's value.", "zero_point_term_to_add_eV": {"r²SCAN+rVV10": -0.12}}, {"quantity": "adsorption energy", "definition": "The energy of the adsorbed complex less that of the reactants apart. It's negative where the gas binds, before it reacts. Only places near the reacting sites were searched.", "eV": {"r²SCAN+rVV10": -0.28, "CCSD(T) on a cluster": -0.24, "HSE06-D3(BJ)": -0.21, "rev-vdW-DF2": -0.21, "RPBE": 0.07, "ωB97M-V": -0.26}, "agreement": "The slab's 4 methods with dispersion agree on the sign, and span 0.07 eV, or 25% of r²SCAN+rVV10's value. RPBE, without dispersion, has the opposite sign to r²SCAN+rVV10.", "zero_point_term_to_add_eV": {"r²SCAN+rVV10": 0.06}}, {"quantity": "reaction energy", "definition": "The energy of the products apart less that of the reactants apart. It's negative where the step releases energy. The surface after was relaxed from this path's end, and may not be in its lowest form.", "eV": {"r²SCAN+rVV10": -1.5, "CCSD(T) on a cluster": -1.54, "HSE06-D3(BJ)": -1.29, "rev-vdW-DF2": -1.37, "RPBE": -1.81, "ωB97M-V": -1.46}, "agreement": "The slab's 4 methods with dispersion agree on the sign, and span 0.21 eV, or 14% of r²SCAN+rVV10's value. RPBE, without dispersion, has the same sign as r²SCAN+rVV10.", "zero_point_term_to_add_eV": {"r²SCAN+rVV10": 0.02}}, {"quantity": "reaction energy before anything leaves", "definition": "The energy of the path's end less that of the reactants apart.", "eV": {"r²SCAN+rVV10": -1.78, "CCSD(T) on a cluster": -1.81, "HSE06-D3(BJ)": -1.59, "rev-vdW-DF2": -1.6, "RPBE": -1.59, "ωB97M-V": -1.76}, "agreement": "The slab's 4 methods with dispersion agree on the sign, and span 0.19 eV, or 11% of r²SCAN+rVV10's value. RPBE, without dispersion, has the same sign as r²SCAN+rVV10.", "zero_point_term_to_add_eV": {"r²SCAN+rVV10": 0.03}}, {"quantity": "desorption energy of what leaves", "definition": "The energy of the products apart less that of the path's end. It includes the surface's relaxation afterwards, and no barrier to it was searched for.", "eV": {"r²SCAN+rVV10": 0.28, "CCSD(T) on a cluster": 0.28, "HSE06-D3(BJ)": 0.3, "rev-vdW-DF2": 0.23, "RPBE": -0.22, "ωB97M-V": 0.3}, "agreement": "The slab's 4 methods with dispersion agree on the sign, and span 0.07 eV, or 25% of r²SCAN+rVV10's value. RPBE, without dispersion, has the opposite sign to r²SCAN+rVV10.", "zero_point_term_to_add_eV": {"r²SCAN+rVV10": -0.02}}], "rate_constants": {"about": "log₁₀ of rates in s⁻¹ over one saddle at one site, by harmonic transition-state theory. Each takes its method's energies, and r²SCAN+rVV10's quantum vibrations of the atoms that the zero-point terms cover, with those under 50 cm⁻¹ raised to that. The spread is that of the methods with dispersion. It isn't the whole error, since tunnelling, other paths, anharmonic motion and the other atoms' entropy are left out. None is given where a barrier is too low for the theory, or from a molecule that the method binds by under 3kT. They haven't been checked against measurements, and aren't rates of growth or etching.", "tables": [{"of": "From the gas over the saddle. It's for a free site and an ideal gas at 1 Torr, and holds while adsorbed molecules mostly desorb again. None is given where they would mostly fill the site.", "rates": [{"celsius": 25, "log10_per_second": {"r²SCAN+rVV10": -16.1, "CCSD(T) on a cluster": -22.8, "HSE06-D3(BJ)": -20.3, "rev-vdW-DF2": -17.2, "RPBE": -23.4, "ωB97M-V": -20.4}, "spread_in_decades": 6.7}, {"celsius": 250, "log10_per_second": {"r²SCAN+rVV10": -8.1, "CCSD(T) on a cluster": -12.0, "HSE06-D3(BJ)": -10.5, "rev-vdW-DF2": -8.8, "RPBE": -12.3, "ωB97M-V": -10.6}, "spread_in_decades": 3.9}, {"celsius": 600, "log10_per_second": {"r²SCAN+rVV10": -3.8, "CCSD(T) on a cluster": -6.1, "HSE06-D3(BJ)": -5.2, "rev-vdW-DF2": -4.2, "RPBE": -6.3, "ωB97M-V": -5.3}, "spread_in_decades": 2.3}]}, {"of": "From the adsorbed complex over the saddle. The molecule can desorb instead, so this doesn't rank gases by how readily they react.", "rates": [{"celsius": 25, "log10_per_second": {"r²SCAN+rVV10": -10.8, "CCSD(T) on a cluster": -16.9, "HSE06-D3(BJ)": -13.8, "rev-vdW-DF2": -10.8, "RPBE": null, "ωB97M-V": -14.9}, "spread_in_decades": 6.1}, {"celsius": 250, "log10_per_second": {"r²SCAN+rVV10": -1.2, "CCSD(T) on a cluster": -4.7, "HSE06-D3(BJ)": -3.0, "rev-vdW-DF2": -1.2, "RPBE": null, "ωB97M-V": -3.6}, "spread_in_decades": 3.5}]}, {"of": "Backwards from the path's end over the saddle. The molecule can desorb instead, so this doesn't rank gases by how readily they react.", "rates": [{"celsius": 25, "log10_per_second": {"r²SCAN+rVV10": -36.8, "CCSD(T) on a cluster": -44.1, "HSE06-D3(BJ)": -37.7, "rev-vdW-DF2": -34.9, "RPBE": null, "ωB97M-V": -40.8}, "spread_in_decades": 9.2}, {"celsius": 250, "log10_per_second": {"r²SCAN+rVV10": -15.9, "CCSD(T) on a cluster": -20.0, "HSE06-D3(BJ)": -16.4, "rev-vdW-DF2": -14.8, "RPBE": null, "ωB97M-V": -18.2}, "spread_in_decades": 5.2}, {"celsius": 600, "log10_per_second": {"r²SCAN+rVV10": -4.7, "CCSD(T) on a cluster": -7.2, "HSE06-D3(BJ)": -5.0, "rev-vdW-DF2": null, "RPBE": null, "ωB97M-V": -6.1}}]}]}, "notes": ["A separate search over sites and conformers found no product of this equation alone that lies more than 0.05 eV below this path's."], "states": {"about": "All of these are r²SCAN+rVV10's, unless a key names another method. An atom's number is its place in the cell, and a bonded neighbour is any atom within about 1.3 times the sum of the covalent radii, which at a saddle can be a mere contact. Energies count from the surface before the step, with any arriving gas far away. An imaginary wavenumber is from DFT's curvature along a direction that the optimiser's model gave, so its size is a lower limit. Stiff vibrations are the harmonic ones above 1300 cm⁻¹, of the atoms around the reacting bonds alone. Bader's charges are left out where their basins were doubtful, and on a slab with covalent bonds between like atoms, where their signs can mislead. Löwdin's are on another scale, and are too positive by the electrons that their orbitals miss, as their mean shows. A slab's gap and edges are those of the whole thin slab at its k-points, surface states and underside included, so they aren't the material's own. Those points omit Γ, so they can overstate even the slab's gap, and serve only to compare states. Where a molecule has no bound empty level, its LUMO is a state of its box. The dipole is the whole cell's, and is positive where its positive end is on top.", "in_order": [{"state": "the surface before the step", "is": "a minimum", "lengths_Å": {"Si49–Si48": 2.33}, "stiff_vibrations_per_cm": [2176], "bonded_neighbours_Å": {"Si48": "Si49 2.33, Si56 2.36, Si33 2.37, Si36 2.38", "Si49": "F81 1.58, F80 1.59, F83 1.59, Si48 2.33"}, "loewdin_charges_e": {"Si48": -0.08, "Si49": 1.66, "mean of all atoms": 0.04}, "gap_eV": {"r²SCAN+rVV10": 1.81, "HSE06-D3(BJ)": 2.25}, "band_edges_from_the_vacuum_eV": {"r²SCAN+rVV10": {"highest_filled": -5.55, "lowest_empty": -3.74}, "HSE06-D3(BJ)": {"highest_filled": -5.82, "lowest_empty": -3.57}}, "dipole_e_Å": -0.16}, {"state": "the arriving gas", "is": "a molecule of HF", "lengths_Å": {"F85–H86": 0.92}, "stiff_vibrations_per_cm": [4095], "bonded_neighbours_Å": {"F85": "H86 0.92", "H86": "F85 0.92"}, "loewdin_charges_e": {"F85": -0.46, "H86": 0.53, "mean of all atoms": 0.04}, "homo_lumo_gap_eV": {"r²SCAN+rVV10": 9.73, "HSE06-D3(BJ)": 10.74}}, {"state": "the adsorbed complex", "is": "a minimum off the path, the lowest that was found with the gas whole, which may lie at another site", "energy_eV": -0.28, "lengths_Å": {"F85–H86": 0.93, "H86–F80": 1.92, "F85–Si56": 3.29}, "stiff_vibrations_per_cm": [2190, 3892], "bonded_neighbours_Å": {"Si56": "H79 1.49, Si47 2.33, Si48 2.36, Si51 2.39", "F80": "Si49 1.61", "F85": "H86 0.93", "H86": "F85 0.93"}, "loewdin_charges_e": {"Si56": 0.16, "F80": -0.48, "F85": -0.46, "H86": 0.5, "mean of all atoms": 0.04}, "gap_eV": {"r²SCAN+rVV10": 1.81, "HSE06-D3(BJ)": 2.25}, "dipole_e_Å": -0.16}, {"state": "the path's start", "is": "a minimum", "energy_eV": -0.07, "lengths_Å": {"Si49–F85": 3.64, "Si48–H86": 4.57, "F85–H86": 0.93, "Si49–Si48": 2.36}}, {"state": "the saddle", "is": "a saddle", "energy_eV": 1.18, "lengths_Å": {"Si49–F85": 1.92, "Si48–H86": 1.83, "F85–H86": 1.18, "Si49–Si48": 2.62}, "angles_deg": {"H86–F85–Si49": 67, "Si48–Si49–F85": 80, "F85–H86–Si48": 164, "Si49–Si48–H86": 44}, "imaginary_wavenumber_per_cm": 986, "stiff_vibrations_per_cm": [1405, 2199], "bonded_neighbours_Å": {"Si48": "H86 1.83, Si56 2.36, Si36 2.38, Si33 2.40, Si49 2.62", "Si49": "F80 1.58, F83 1.58, F81 1.61, F85 1.92, H86 1.82, Si48 2.62", "F85": "H86 1.18, Si49 1.92", "H86": "F85 1.18, Si49 1.82, Si48 1.83"}, "loewdin_charges_e": {"Si48": -0.05, "Si49": 1.82, "F85": -0.43, "H86": 0.27, "mean of all atoms": 0.04}, "gap_eV": {"r²SCAN+rVV10": 1.8, "HSE06-D3(BJ)": 2.24}, "dipole_e_Å": -0.25}, {"state": "the path's end", "is": "a minimum", "energy_eV": -1.78, "lengths_Å": {"Si49–F85": 1.56, "Si48–H86": 1.49, "F85–H86": 3.01, "Si49–Si48": 4.12}, "stiff_vibrations_per_cm": [2165, 2195], "bonded_neighbours_Å": {"Si48": "H86 1.49, Si56 2.34, Si36 2.35, Si33 2.37", "Si49": "F83 1.56, F81 1.56, F85 1.56, F80 1.56", "F85": "Si49 1.56", "H86": "Si48 1.49"}, "loewdin_charges_e": {"Si48": 0.14, "Si49": 2.16, "F85": -0.46, "H86": -0.08, "mean of all atoms": 0.04}, "gap_eV": {"r²SCAN+rVV10": 1.83, "HSE06-D3(BJ)": 2.27}, "dipole_e_Å": 0.03}, {"state": "the surface after the step", "is": "a minimum", "lengths_Å": {"Si48–H86": 1.48}, "stiff_vibrations_per_cm": [2161, 2202], "bonded_neighbours_Å": {"Si48": "H86 1.48, Si56 2.34, Si36 2.35, Si33 2.37", "H86": "Si48 1.48"}, "loewdin_charges_e": {"Si48": 0.13, "H86": -0.06, "mean of all atoms": 0.04}, "gap_eV": {"r²SCAN+rVV10": 1.83, "HSE06-D3(BJ)": 2.27}, "band_edges_from_the_vacuum_eV": {"r²SCAN+rVV10": {"highest_filled": -5.27, "lowest_empty": -3.44}, "HSE06-D3(BJ)": {"highest_filled": -5.52, "lowest_empty": -3.25}}, "dipole_e_Å": 0.03}, {"state": "the leaving gas", "is": "a molecule of SiF₄", "lengths_Å": {"Si49–F85": 1.56}, "bonded_neighbours_Å": {"Si49": "F83 1.56, F85 1.56, F81 1.56, F80 1.56", "F85": "Si49 1.56"}, "loewdin_charges_e": {"Si49": 2.19, "F85": -0.47, "mean of all atoms": 0.06}, "homo_lumo_gap_eV": {"r²SCAN+rVV10": 10.51, "HSE06-D3(BJ)": 11.53}}]}, "structures": {"about": "Positions in Å of the reacting groups and the atoms that hold them, with the vacuum along +z. The minima and saddles are r²SCAN+rVV10's. The slab is periodic in its plane, so two bonded atoms may be printed a cell apart.", "the path's start": "Si33 0.01 5.44 12.53; Si36 2.77 2.76 12.36; Si48 1.35 3.93 13.85; Si49 2.24 4.76 15.87; Si56 0.37 2.08 14.92; F80 1.44 6.09 16.29; F81 1.90 3.73 17.03; F83 3.76 5.09 16.20; F85 2.84 8.33 16.27; H86 2.26 7.60 16.41", "the saddle": "Si33 -0.06 5.43 12.47; Si36 2.77 2.80 12.38; Si48 1.27 3.96 13.82; Si49 1.94 4.84 16.19; Si56 0.37 2.09 14.94; F80 0.64 4.89 17.08; F81 2.49 3.35 16.48; F83 3.14 5.64 16.83; F85 1.41 6.49 15.37; H86 1.44 5.59 14.61", "the path's end": "Si33 -0.03 5.43 12.47; Si36 2.75 2.75 12.29; Si48 1.32 3.95 13.72; Si49 1.32 5.81 17.40; Si56 0.46 2.15 14.95; F80 0.09 5.48 16.49; F81 2.19 4.52 17.58; F83 0.81 6.29 18.79; F85 2.19 6.93 16.74; H86 2.14 4.73 14.68"}, "run_times": ["r²SCAN+rVV10 relaxation, with the learned potential PET-MAD choosing the steps, 14 runs (80 to 86 atoms): 23 to 266 s each on 16 vCPUs (AMD EPYC, Intel Xeon).", "r²SCAN+rVV10 single point, with a search for lower electronic states, 17 runs (80 to 86 atoms): 44 to 56 s each on 16 vCPUs (AMD EPYC).", "search for the lowest product with the learned potential PET-MAD and D3(BJ), 3 runs (82 to 86 atoms): 117 to 248 s each on 16 vCPUs (AMD EPYC, Intel Xeon).", "r²SCAN+rVV10 relaxation of a molecule in the DFT code, with the learned potential PET-MAD choosing the steps, 3 runs (2 to 5 atoms): 11 to 25 s each on 8 vCPUs (AMD EPYC).", "r²SCAN+rVV10 single point of a molecule in the DFT code, with a search for lower electronic states, 3 runs (2 to 5 atoms): 17 to 26 s each on 8 vCPUs (AMD EPYC).", "relaxations with the learned potential PET-MAD and D3(BJ) (84 atoms): 257 s on 8 vCPUs (AMD EPYC).", "search for the step's paths with the learned potential PET-MAD and D3(BJ) (86 atoms): 1,733 s on 16 vCPUs (AMD EPYC).", "starts for a second search with the learned potential PET-MAD and D3(BJ) (86 atoms): 287 s on 8 vCPUs (AMD EPYC).", "searches for saddles and their ends with a learned potential, and not DFT (86 atoms): 57 s on one shared H100.", "single points on a second search's paths with the learned potential PET-MAD and D3(BJ) (86 atoms): 58 s on 4 vCPUs (AMD EPYC).", "r²SCAN+rVV10 search for saddles and their ends in the DFT code, with the learned potential PET-MAD choosing the steps (86 atoms): 895 s on 16 vCPUs (AMD EPYC).", "first guesses at the step's saddles with the learned potential PET-MAD and D3(BJ) (86 atoms): 306 s on 16 vCPUs (AMD EPYC).", "relaxations with a learned potential, and not DFT (81 atoms): 10 s on one shared H100.", "checks of the proposed structures with the learned potential PET-MAD and D3(BJ) (86 atoms): 27 s on 8 vCPUs (AMD EPYC).", "rev-vdW-DF2 single point of a molecule in the DFT code, with a search for lower electronic states, 2 runs (2 to 5 atoms): 9 to 17 s each on 8 vCPUs (AMD EPYC).", "RPBE single point of a molecule in the DFT code, with a search for lower electronic states, 2 runs (2 to 5 atoms): 6 to 10 s each on 8 vCPUs (AMD EPYC).", "HSE06-D3(BJ) single point of a molecule in the DFT code, with a search for lower electronic states, 2 runs (2 to 5 atoms): 12 to 16 s each on 8 vCPUs (AMD EPYC).", "ωB97M-V single point of a molecule in the DFT code, with a search for lower electronic states, 2 runs (2 to 5 atoms): 30 to 40 s each on 8 vCPUs (AMD EPYC).", "rev-vdW-DF2 single point, with a search for lower electronic states (84 atoms): 46 s on 16 vCPUs (AMD EPYC).", "RPBE single point, with a search for lower electronic states (84 atoms): 26 s on 16 vCPUs (AMD EPYC).", "HSE06-D3(BJ) single point, with a search for lower electronic states (84 atoms): 14 s on one H200.", "ωB97M-V single point, with a search for lower electronic states (84 atoms): 36 s on one H200.", "rev-vdW-DF2 single points on 4 structures in the DFT code, with a search for lower electronic states (86 atoms): 137 s on 16 vCPUs (AMD EPYC).", "RPBE single points on 4 structures in the DFT code, with a search for lower electronic states (86 atoms): 104 s on 16 vCPUs (AMD EPYC).", "HSE06-D3(BJ) single points on 4 structures in the DFT code, with a search for lower electronic states (86 atoms): 66 s on one H200.", "ωB97M-V single points on 4 structures in the DFT code, with a search for lower electronic states (86 atoms): 141 s on one H200.", "r²SCAN+rVV10 force constants by finite differences in the DFT code, 5 runs (81 to 86 atoms): 188 to 529 s each on 16 vCPUs (AMD EPYC).", "r²SCAN+rVV10 force constants by finite differences in the DFT code, 2 runs (2 to 5 atoms): 25 to 86 s each on 8 vCPUs (AMD EPYC).", "single points of a molecule or a capped cluster in HSE06-D3(BJ), ωB97M-V, r²SCAN+rVV10, in a triple-zeta basis, in the DFT code, 7 runs (2 to 19 atoms): 3 to 19 s each on 8 vCPUs (AMD EPYC).", "CCSD(T) of a molecule or a capped cluster in a triple-zeta basis, with MP2 in a quadruple-zeta one, in the DFT code, 4 runs (17 to 19 atoms): 52 to 98 s each on 16 vCPUs (AMD EPYC).", "CCSD(T) of a molecule or a capped cluster in a triple-zeta basis, with MP2 in a quadruple-zeta one, in the DFT code, 3 runs (2 to 14 atoms): 4 to 52 s each on 8 vCPUs (AMD EPYC)."]}